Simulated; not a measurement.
{"formula": "Ca4AgZn3", "space_group": "Pmm2", "property": "orbital make-up of the electronic states", "method": {"name": "r²SCAN, with Löwdin's projections of the states", "program": "our DFT code", "known_error": "In our tests on 61 crystals, our DFT code and VASP agreed within 0.05 eV on a centre and 1 point on a share nine times in ten, but another choice of orbitals often changes a share by 10 to 60% of itself, and typically moves a centre by 0.1 eV, or by 0.3 for an early metal's d and 0.7 for a metal's p."}, "notes": ["Our DFT code projects the states on free atoms' orbitals, made orthogonal by Löwdin's method, and our own script averages over energy, so counts and shares are approximate.", "A shell's centre is the mean energy of the middle 80% of its filled states, over all its element's atoms, and its marks are the means around their 10% and 90% points. Its count includes its share of the bonds, so a formally empty shell has one too.", "In our tests against measurement (in arXiv:1505.05245 and arXiv:2007.11150), r²SCAN put the d states of Zn and Cd 1.6 to 3.2 eV too high.", "Energies are from the Fermi level, and states are counted down to −12 eV, or −17 for Zn 3d. A shell may have gaps between its marks, so its centre is a mean and needn't be a level. Weight in a distant band can pull a mark far out, and the centre too.", "Densities of states are of both spins, and are converged to about 5%, except beside narrow peaks and in dips. Those at the Fermi level are averaged over about 0.1 eV, so beside a steep edge they take in its tail.", "The empty d shell of Ca is projected on for the shares, and not for the counts.", "The d shell of Ca is wide enough to take in part of the neighbours' states, so its weight at the Fermi level can be too high."], "caution": "Some of these results are doubtful; see the notes after them.", "values": {"filled_shells": {"Ag 4d": {"electrons_per_atom": 9.9, "centre_eV": -5.23, "lower_mark_eV": -5.6, "upper_mark_eV": -4.9}, "Zn 3d": {"electrons_per_atom": 10.0, "centre_eV": -7.38, "lower_mark_eV": -7.6, "upper_mark_eV": -7.1}}, "states_at_the_fermi_level_per_eV_per_atom": 0.69, "mean_states_per_eV_per_atom_in_ranges_from_the_fermi_level": {"−1.5 to 0 eV": 0.48, "−0.3 to 0 eV": 0.64, "0 to 0.3 eV": 0.77, "0 to 1.5 eV": 0.8}, "shares_at_the_fermi_level_percent": {"Ca 3d": 48, "the rest": 51}, "states_at_the_fermi_level_per_eV_per_atom_of_its_element": {"Ca 3d": 0.67, "Ag 4d": 0.026, "Zn 3d": 0.005}}, "structure": {"cell": {"a": 4.251, "b": 4.417, "c": 11.246}, "sites": [["Ca", "1a", 0, 0, 0], ["Ca", "1b", 0, 0.5, 0.2879], ["Ca", "1c", 0.5, 0, 0.498], ["Ca", "1d", 0.5, 0.5, 0.7892], ["Ag", "1a", 0, 0, 0.7097], ["Zn", "1b", 0, 0.5, 0.5774], ["Zn", "1c", 0.5, 0, 0.2053], ["Zn", "1d", 0.5, 0.5, 0.0824]], "relaxed_in": "r²SCAN", "starting_structure": "a calculated one from the Alexandria database"}, "ground_state": {"method": "r²SCAN", "program": "our DFT code", "energy_above_hull_meV_per_atom": 7, "magnetic_order": "none"}, "notes_on_the_results": {"notes": ["Within 1.5 eV of the Fermi level the density of states, per eV and atom and averaged over about 0.1 eV, is highest (0.97) at +1.20 eV. Within 1.5 eV of the Fermi level it is lowest (0.35) at −1.10 eV.", "The rest of the states lies in shells that aren't named, such as most elements' outer s, or in no orbital, as between the atoms. At the Fermi level it is so large that the named shells are a poor description. Most metals' empty p shells aren't projected on, so their neighbours' counts and shares take in part of that weight."]}, "run_times": {"this_property": ["Our DFT code, r²SCAN single point with density of states, 2 runs (8 atoms, 256 k-points, 1,440-point k-mesh for the density of states): 42 to 43 s each on 16 vCPUs (AMD EPYC).", "Of these, the runs added for the analysis of the shells (methods run: r²SCAN) used 11 vCPU-minutes.", "Of these, the runs added for the analysis of the Fermi level (methods run: r²SCAN) used 11 vCPU-minutes.", "A calculation may also rest on runs that weren't added for it."]}}